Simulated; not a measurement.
{"formula": "C12H15NO5S", "space_group": "P2_1", "property": "Bader charges", "method": {"name": "r²SCAN+rVV10, with Bader's analysis of the density", "program": "our DFT code", "known_error": "In our tests on over 100 crystals, our DFT code's and VASP's mean charges of an element differed by 0.01 e in the median, and by about 0.3 e at most, in perchlorates, where our DFT code's match a calculation with all the electrons."}, "notes": ["Sites are numbered by element in the order of the structure's list, and are given only where an element's atoms differ by 0.05 e or more.", "A Bader charge is not an oxidation state: in a salt it's usually smaller, and in an alloy it also counts how the atoms share the space.", "Our own script averages the atoms' charges, and gives any maximum of the density on a bond between two like atoms of a non-metal or metalloid to those atoms.", "The remaining notes are on the crystal's structure and ground state.", "In a crystal of molecules, the gap in r²SCAN+rVV10 was typically 35 to 45% narrower than by G₀W₀ in our tests."], "structure": {"cell": {"a": 8.665, "b": 5.829, "c": 12.442, "beta": 101.76}, "sites": [["C", "2a", 0.055, 0, 0.3795], ["C", "2a", 0.0627, 0.9582, 0.8982], ["C", "2a", 0.0833, 0.6087, 0.8107], ["C", "2a", 0.1007, 0.5585, 0.6932], ["C", "2a", 0.1215, 0.7828, 0.3754], ["C", "2a", 0.1377, 0.163, 0.4508], ["C", "2a", 0.241, 0.6736, 0.8877], ["C", "2a", 0.2665, 0.7296, 0.4417], ["C", "2a", 0.2825, 0.11, 0.5176], ["C", "2a", 0.2911, 0.4963, 0.9759], ["C", "2a", 0.3472, 0.8925, 0.5137], ["C", "2a", 0.3493, 0.873, 0.1791], ["H", "2a", 0.0318, 0.4594, 0.8436], ["H", "2a", 0.0582, 0.6539, 0.3204], ["H", "2a", 0.0862, 0.3313, 0.4554], ["H", "2a", 0.1281, 0.3206, 0.2051], ["H", "2a", 0.1531, 0.7081, 0.6612], ["H", "2a", 0.1827, 0.4144, 0.6966], ["H", "2a", 0.2011, 0.4753, 0.0245], ["H", "2a", 0.2245, 0.849, 0.1441], ["H", "2a", 0.3162, 0.5601, 0.4373], ["H", "2a", 0.3133, 0.3319, 0.9401], ["H", "2a", 0.3439, 0.2371, 0.5741], ["H", "2a", 0.3336, 0.7051, 0.8414], ["H", "2a", 0.3676, 0.919, 0.2657], ["H", "2a", 0.401, 0.9998, 0.1328], ["H", "2a", 0.4583, 0.8489, 0.5674], ["O", "2a", 0.01, 0.1324, 0.9314], ["O", "2a", 0.2124, 0.8884, 0.9377], ["O", "2a", 0.3603, 0.43, 0.2146], ["O", "2a", 0.3891, 0.1364, 0.7815], ["O", "2a", 0.4395, 0.5688, 0.046], ["N", "2a", 0.0095, 0.3127, 0.1804], ["S", "2a", 0.4461, 0.6098, 0.1728]], "relaxed_in": "r²SCAN+rVV10", "starting_structure": "a measured one from the Crystallography Open Database"}, "values": {"mean_charges_e": {"C": 0.24, "H": 0.1, "O": -1.28, "N": -1.28, "S": 3.24}, "charges_of_unlike_sites_e": {"C1": -0.03, "C2": 2.16, "C3": 0.39, "C4": 0.01, "C5": -0.06, "C6": -0.05, "C7": 0.47, "C8": -0.06, "C9": -0.04, "C10": 0.39, "C11": -0.05, "C12": -0.19, "H1": 0.08, "H2": 0.05, "H3": 0.06, "H4": 0.49, "H5": 0.03, "H6": 0.05, "H7": 0.12, "H8": 0.13, "H9": 0.05, "H10": 0.11, "H11": 0.05, "H12": 0.06, "H13": 0.1, "H14": 0.1, "H15": 0.05, "O1": -1.28, "O2": -1.13, "O3": -1.39, "O4": -1.38, "O5": -1.23}, "mean_basin_volumes_Å3": {"C": 9.3, "H": 6.0, "O": 16.2, "N": 13.8, "S": 5.4}}, "ground_state": {"method": "r²SCAN+rVV10", "program": "our DFT code", "energy_above_hull_meV_per_atom": 196, "magnetic_order": "none"}, "notes_on_the_results": {"notes": ["The basins leave out 2% of the cell, where the density is under 0.001 electrons per bohr³."]}, "run_times": {"this_property": ["Our DFT code, r²SCAN+rVV10 single point with Bader charges (68 atoms, 72 k-points): 51 s on 16 vCPUs (AMD EPYC)."]}}